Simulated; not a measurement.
{"formula": "Sn4GeTe5", "space_group": "I4", "property": "Seebeck coefficient against doping and temperature", "of": {"carriers": "electrons"}, "method": {"name": "Boltzmann equation at a constant relaxation time, on r²SCAN's bands with spin–orbit coupling and without rVV10", "program": "The DFT code and BoltzTraP2 26.3.1", "known_error": "In our tests on 18 doped crystals with gaps under 1 eV in r²SCAN, it missed 76 measured coefficients by 24 μV/K in the median, and nine in ten by under 100."}, "notes": ["BoltzTraP2 interpolated the bands from 683 k-points that symmetry leaves distinct, and misses further points near the edges by about 8 meV.", "The undoped values hang on the gap, and the coefficient above all on the assumption that electrons and holes have the same relaxation time. At 300 K they hold only for a perfect crystal, since a real one's defects can outnumber so few carriers.", "Each mass is that of one parabolic band with as many electrons and the same conductivity or Seebeck coefficient. Those are of the electrons alone, and count the undoped crystal's own among them.", "The values without an axis are for grains of all orientations side by side.", "While one sign of carrier conducts, the coefficient depends on how the relaxation time changes with energy, and not on its length. The second set of values has scattering in proportion to the density of states, which in doped crystals missed measurements by more, nearly always falling short, and sometimes had the wrong sign.", "Doping only moves the Fermi level in the static crystal's bands, which is crude at 10²¹ per cm³. Phonon drag and polarons are left out, and whether the crystal can be so doped or so heated isn't calculated.", "The remaining notes are on the crystal's structure and ground state.", "The ground state's two gaps alone don't show whether spin–orbit coupling has inverted the bands.", "With spin–orbit coupling a gap in r²SCAN+rVV10 is usually too narrow, unless the bands are inverted, so it needn't be nearer the real one than the gap without."], "caution": "Some of these results are doubtful; see the notes after them.", "values": {"net_doping_per_cm3": [1e+18, 1e+19, 1e+20, 1e+21], "seebeck_coefficient_microvolt_per_K": {"300 K": [-386, -203, -94, -59], "600 K": [8, -267, -189, -108], "900 K": [49, -42, -248, -148]}, "seebeck_coefficient_with_scattering_by_density_of_states_microvolt_per_K": {"300 K": [-333, -152, -23, -3], "600 K": [41, -164, -70, -8], "900 K": [61, 15, -100, -28]}, "seebeck_coefficient_by_axis_microvolt_per_K": {"a": {"300 K": [-388, -205, -95, -60], "600 K": [14, -267, -190, -106], "900 K": [51, -39, -247, -144]}, "c": {"300 K": [-377, -195, -87, -58], "600 K": [-24, -268, -184, -118], "900 K": [40, -54, -256, -171]}}, "conductivity_over_relaxation_time_1e18_per_ohm_m_s": {"300 K": [0.2, 1.9, 14, 96], "600 K": [0.93, 1.7, 13, 92], "900 K": [4.3, 4.3, 12, 87]}, "conductivity_over_relaxation_time_by_axis_1e18_per_ohm_m_s": {"a": {"300 K": [0.25, 2.3, 18, 120], "600 K": [1.2, 2.1, 16, 120], "900 K": [5.5, 5.5, 15, 110]}, "c": {"300 K": [0.11, 1.0, 7.0, 44], "600 K": [0.43, 0.84, 6.2, 43], "900 K": [2.0, 2.0, 5.7, 44]}}, "undoped_seebeck_coefficient_microvolt_per_K": {"300 K": 71, "600 K": 77, "900 K": 59}, "undoped_seebeck_coefficient_with_scattering_by_density_of_states_microvolt_per_K": {"300 K": 177, "600 K": 85, "900 K": 66}, "undoped_seebeck_coefficient_by_axis_microvolt_per_K": {"a": {"300 K": 81, "600 K": 83, "900 K": 61}, "c": {"300 K": 25, "600 K": 45, "900 K": 50}}, "undoped_conductivity_over_relaxation_time_1e18_per_ohm_m_s": {"300 K": 0.029, "600 K": 0.94, "900 K": 4.4}, "undoped_conductivity_over_relaxation_time_by_axis_1e18_per_ohm_m_s": {"a": {"300 K": 0.037, "600 K": 1.2, "900 K": 5.5}, "c": {"300 K": 0.015, "600 K": 0.43, "900 K": 2.0}}, "undoped_carriers_of_each_sign_per_cm3": {"300 K": 6.2e+16, "600 K": 2.6e+18, "900 K": 1.5e+19}, "fermi_level_above_the_conduction_band_bottom_eV": {"300 K": [-0.06, 0.01, 0.12, 0.32], "600 K": [-0.13, -0.06, 0.09, 0.3], "900 K": [-0.14, -0.11, 0.02, 0.26]}, "conductivity_mass_in_electron_masses": {"300 K": [0.14, 0.15, 0.2, 0.29], "600 K": [0.19, 0.19, 0.22, 0.31], "900 K": [0.24, 0.24, 0.26, 0.32]}, "seebeck_mass_in_electron_masses": {"300 K": [0.46, 0.46, 0.72, 2.0], "600 K": [0.68, 0.71, 0.95, 2.0], "900 K": [1.1, 1.1, 1.3, 2.0]}, "highest_power_factor_over_relaxation_time_1e10_W_per_m_K2_s": {"300 K": 34, "600 K": 110, "900 K": 190}, "doping_at_that_power_factor_per_cm3": {"300 K": 1e+21, "600 K": 1e+21, "900 K": 1e+21}, "seebeck_coefficient_at_that_power_factor_microvolt_per_K": {"300 K": -59, "600 K": -108, "900 K": -148}, "with_a_coefficient_of_at_least_100_microvolt_per_K": {"highest_power_factor_over_relaxation_time_1e10_W_per_m_K2_s": {"300 K": 11}, "doping_at_that_power_factor_per_cm3": {"300 K": 7e+19}, "seebeck_coefficient_at_that_power_factor_microvolt_per_K": {"300 K": -100}}, "gap_of_these_bands_eV": 0.25}, "structure": {"cell": {"a": 9.896, "c": 6.312}, "sites": [["Sn", "8c", 0.0972, 0.3013, 0], ["Ge", "2a", 0, 0, 0.4776], ["Te", "2a", 0, 0, 0.0379], ["Te", "8c", 0.0982, 0.2906, 0.5213]], "relaxed_in": "r²SCAN+rVV10", "starting_structure": "a calculated one from the Alexandria database"}, "ground_state": {"method": "r²SCAN+rVV10", "program": "dft", "energy_above_hull_meV_per_atom": 15, "magnetic_order": "none"}, "notes_on_the_results": {"notes": ["The undoped crystal's own electrons and holes change the coefficient by 10 μV/K or more up to 10¹⁹ per cm³ at 600 K and up to 10²⁰ at 900 K, and the second set's often at heavier doping and lower temperature too. Those values, of which some even have their sign reversed, hang on the gap, and on giving electrons and holes the same relaxation time. r²SCAN usually makes a gap too narrow. HSE06 gives these bands a gap of 0.35 eV.", "The bands have a gap of 0.25 eV, against a gap of 0.48 eV without spin–orbit coupling.", "Within 0.3 eV of their bottom, the conduction bands have minima at a point near k = (0.01, 0.51, 0.44) (4 valleys, in one spin–orbit branch). Here k is in the reciprocal axes of the conventional cell. Valleys with a barrier of under 15 meV between them count as one. Where the coupling parts the spins, a valley that is named for a point may lie beside it.", "The highest power factor is sought among the dopings of 10¹⁷ to 10²¹ per cm³ that give the coefficient the carriers' own sign, and leave the Fermi level within 0.5 eV of the gap. At 300, 600 and 900 K it is still rising at one of those limits. At 300 K its coefficient is under 100 μV/K in size, so the carriers' own conduction of heat would leave a poor thermoelectric.", "The remaining notes are on the crystal's structure and ground state.", "In r²SCAN+rVV10, a gap as narrow as this crystal's is often half the real one, or less."]}, "run_times": {"this_property": ["r²SCAN single point, 2 runs (10 atoms): 8 s (32 k-points) and 20 s (160 k-points) on 4 vCPUs (AMD EPYC).", "r²SCAN single point with band energies (10 atoms, 96 k-points, bands at 63 k-points): 12 s on 16 vCPUs (AMD EPYC).", "r²SCAN single point with band energies, 4 runs (10 atoms, 96 k-points): from 17 s (bands at 8 k-points) to 30 s (bands at 42 k-points) on 4 vCPUs (AMD EPYC), summing to 88 s.", "r²SCAN+SOC single point with band energies, 6 runs (10 atoms, 81 k-points): from 36 s (bands at 28 k-points) to 1.9 min (bands at 132 k-points) on 16 vCPUs (Intel Xeon), summing to 9.5 min.", "BoltzTraP2, band interpolation and Boltzmann transport (10 atoms, 26 bands, 683 irreducible k-points): 22 s on 4 vCPUs (AMD EPYC).", "BoltzTraP2, band interpolation and search for valleys (10 atoms, 26 bands, 683 irreducible k-points): 16 s on 4 vCPUs (AMD EPYC).", "Together these used 2.8 vCPU-hours."]}}